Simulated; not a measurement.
{"formula": "Ca2TiSiO6", "space_group": "Fm-3m", "property": "core-level binding energy in X-ray photoemission", "of": {"line": "O 1s"}, "method": {"name": "HSE06 without the valence electrons' spin–orbit coupling, with a core electron taken out of one atom in a supercell of 80 atoms, and the valence electrons relaxed (ΔSCF)", "program": "dft", "known_error": "In our tests without moments, this calculation in HSE06 missed 25 measured lines of B to Ti by 0.45 eV on average, mostly on the low side."}, "notes": ["The hole leaves the supercell charged. The DFT code adds 0.48 eV for its periodic images, with the electrons' permittivity of 4.6 that it gives in r²SCAN.", "Counted from the valence band's top, an energy tells as much of that top as of the atom's charge, and a spectrum that is counted from the Fermi level would lie higher.", "The energies are the calculation's own, with no measured line to set their scale. In the supercell, the DFT code's search for a lower state of the electrons was off. Satellites, vibrations and surfaces are left out.", "The remaining notes are on the crystal's structure and ground state.", "The measured crystal that matches it was made under high pressure, and may be only metastable at normal pressure.", "The gap in r²SCAN is typically 20 to 30% too narrow, by our tests."], "structure": {"cell": {"a": 7.413}, "sites": [["Ca", "8c", 0.25, 0.25, 0.25], ["Ti", "4a", 0, 0, 0], ["Si", "4b", 0.5, 0.5, 0.5], ["O", "24e", 0.2605, 0, 0]], "relaxed_in": "r²SCAN", "starting_structure": "a measured one from the Crystallography Open Database"}, "values": {"binding_energy_from_the_valence_band_top_eV": 527.2, "counted_from": "the valence band's top"}, "ground_state": {"method": "r²SCAN", "program": "dft", "energy_above_hull_meV_per_atom": 82, "magnetic_order": "none"}, "notes_on_the_results": {"notes": ["The same calculation in plain r²SCAN gives 528.59 eV. Part of that difference is the core's own, and alike in all of the element's crystals."]}, "run_times": {"this_property": ["HSE06 single point (10 atoms, 4×4×4 k-mesh): 9 s on 16 vCPUs (AMD EPYC).", "r²SCAN DFPT permittivity and Born charges with their ground state (10 atoms, 6×6×6 k-mesh, further k-points of its own for the field's response): 12 s on 4 vCPUs (AMD EPYC).", "pydefect, image-charge correction: 2 s on 4 vCPUs (AMD EPYC).", "HSE06 ΔSCF core-level binding energy from a ground state and a spin-polarised core-hole run (80 atoms, 2×2×2 k-mesh): 22 min on 16 vCPUs (AMD EPYC).", "r²SCAN single point (10 atoms, 4×4×4 k-mesh): 4 s on 4 vCPUs (AMD EPYC).", "r²SCAN ΔSCF core-level binding energy from a ground state and a spin-polarised core-hole run (80 atoms, 2×2×2 k-mesh): 45 s on 16 vCPUs (AMD EPYC).", "Together these used 6.0 vCPU-hours."]}}